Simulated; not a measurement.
{"film": "amorphous Ga–Zn oxide (Ga:Zn = 1:5)", "defect": "none", "method": "Plane-wave PAW DFT in VASP 6.6.1, with the potentials In_d, Ga_d_GW, Zn, O and H, at 450 eV, in a periodic amorphous cell of about 72 metal atoms, made self-consistent at the one k-point (¼, ¼, ¼). Each run begins with a rough one in PBEsol, which in a charged cell gives a BRMIX warning, as it starts from neutral atoms. Every run is a single point at a structure that r²SCAN relaxed in our DFT code, in a cell that a learned potential had quenched. r²SCAN and LAK are meta-GGAs, and HSE06 is a screened hybrid. A quadrupole coupling, as NMR sees it, is C_Q = eQV_zz/h, where V_zz is the largest principal value in size of the electric field gradient at the nucleus, with the atoms at rest and no spin. η is that tensor's asymmetry, from 0 to 1, and near 1 the sign of C_Q means little. Q is 2.85783 for ²H, −25.58 for ¹⁷O, 772 for ¹¹⁵In, 107 for ⁷¹Ga and 122 for ⁶⁷Zn, in mb (Pyykkö, Mol. Phys. 116, 1328, 2018), the last good to 8%. The cores are frozen, so their polarisation is left out. Semicore r²SCAN frees the s and p shells under the metals' d shells, with their _sv_GW potentials at 520 eV. In, Ga and Zn count as bonded to O within 2.65, 2.35 and 2.5 Å, and to H within 2.45, 2.2 and 2.25, and H to O within 1.3.", "film's_making": "The film is modelled by 7 cubic, periodic and stoichiometric cells of 150 atoms, with no surface and no hydrogen of their own. A learned potential cooled each from a melt, at 30 K/ps from 1,900 to 700 K, at no pressure. Most compositions were cooled more slowly, but those like this one then tend to crystallise. 1 more of this film's cells was dropped for beginning to crystallise. r²SCAN relaxed the cells to zero pressure, though a cube keeps a shear stress of about 1 GPa, and aged them: it put a vacancy (neutral, and +2) or a proton at each O, or a hydride beside each metal atom, relaxed, undid that and relaxed again, and kept any form that was over 0.04 eV lower with no O–O or metal–metal bond. A wider search can still find lower ones. A sputtered or ALD film isn't made so, and its structure may differ.", "known_errors": "Against PySCF's r²SCAN with all electrons in 11 small molecules, the gradients at In, Ga and Zn were on average 10 to 12% too small with the usual potentials, and 2 to 4% with semicore ones, which free the next s and p shells. With either they were about 4% too small at O, and 3% too large at H. In four cells of amorphous InGaZnO₄, semicore potentials raised In's by 10%, Ga's by 9% and Zn's by 4%. No value here is corrected for that. In five defects' cells with the usual potentials, a cutoff of 600 eV or four k-points moved an element's in r²SCAN by under 1% on average. No larger cell was tried, and no second code has repeated a film.", "lab_check": "Against seven measured couplings of Zn, Ga and O in crystalline oxides and hydroxides, r²SCAN's median miss was 20%, which misses our bar of 15%, LAK's 20% and HSE06's 18%. r²SCAN's were 20 to 26% too small at three Ga, 43% at the one Zn, and up to 17% too large at three O. With semicore potentials, which we tried afterwards, its median miss was 18%. We found none at In or H, or in a film.", "series": "Quadrupole couplings: perfect cells of amorphous Ga–Zn oxide (Ga:Zn = 1:5)", "cell": {"name": "cell 4", "atoms": "Ga12 Zn60 O78", "side_Å": 12.46, "film's_density_g/cm³": 5.27}, "⁷¹Ga": {"columns": "the atom (and its neighbours), its shortest and longest bonds in Å, C_Q in MHz in r²SCAN, LAK, HSE06 and semicore r²SCAN, and η in r²SCAN", "rows": ["0 (4 O) 1.79 1.90 -19.6 -19.5 -20.6 -21.0 0.19", "1 (4 O) 1.83 1.91 16.5 16.6 16.9 17.7 0.30", "2 (4 O) 1.83 1.87 -15.5 -15.3 -16.0 -16.1 0.37", "3 (4 O) 1.81 1.94 20.9 21.1 22.0 23.3 0.84", "4 (4 O) 1.79 1.89 -17.1 -17.1 -17.9 -18.7 0.73", "5 (4 O) 1.84 1.88 7.4 7.5 7.8 8.8 0.54", "6 (4 O) 1.83 1.86 -16.8 -16.8 -17.6 -18.4 0.68", "7 (4 O) 1.83 1.89 15.1 15.1 15.7 16.6 0.74", "8 (4 O) 1.82 1.89 18.2 18.1 18.9 19.9 0.32", "9 (4 O) 1.83 1.86 -13.4 -13.4 -14.1 -15.1 0.82", "10 (4 O) 1.84 1.89 11.1 11.1 11.7 12.0 0.49", "11 (4 O) 1.82 1.88 9.6 9.7 9.8 10.3 0.47"], "mean_size_of_C_Q_MHz": {"all": {"r²SCAN": 15.1, "LAK": 15.1, "HSE06": 15.8, "semicore r²SCAN": 16.5}}}, "⁶⁷Zn": {"columns": "the atom (and its neighbours), its shortest and longest bonds in Å, C_Q in MHz in r²SCAN, LAK, HSE06 and semicore r²SCAN, and η in r²SCAN", "rows": ["12 (4 O) 1.92 2.08 -22.2 -22.5 -23.1 -23.4 0.66", "13 (4 O) 1.95 2.05 -15.4 -15.7 -16.1 -15.4 0.74", "14 (4 O) 1.91 2.08 24.2 24.8 24.8 25.0 0.74", "15 (4 O) 1.96 2.02 5.8 5.8 5.9 5.9 0.95", "16 (4 O) 1.96 2.06 22.4 22.8 22.7 24.6 0.45", "17 (3 O) 1.86 1.89 57.6 58.5 58.1 59.0 0.16", "18 (4 O) 1.84 2.46 47.1 47.9 48.0 48.1 0.47", "19 (4 O) 1.92 1.98 -8.5 -8.6 -8.7 -9.2 0.71", "20 (4 O) 1.95 2.09 8.0 8.2 8.3 8.6 0.91", "21 (4 O) 1.90 2.08 23.7 24.3 24.2 24.1 0.48", "22 (5 O) 2.01 2.18 14.5 14.8 14.8 15.0 0.61", "23 (4 O) 1.94 2.06 -16.9 17.3 -17.6 17.2 0.99", "24 (3 O) 1.88 1.90 56.8 57.7 57.2 59.1 0.14", "25 (4 O) 1.93 1.99 22.1 22.4 22.3 23.5 0.30", "26 (4 O) 1.94 2.03 18.3 18.7 18.5 19.6 0.28", "27 (4 O) 1.93 2.05 16.0 16.3 16.4 16.1 0.70", "28 (4 O) 1.91 2.23 29.2 29.7 29.7 30.8 0.56", "29 (4 O) 1.90 2.01 -11.7 -11.9 -12.0 -11.5 0.95", "30 (4 O) 1.91 2.04 22.3 22.8 22.7 22.7 0.41", "31 (4 O) 1.96 2.12 21.9 22.4 22.3 23.6 0.85", "32 (5 O) 1.94 2.35 18.1 18.5 18.7 18.4 0.73", "33 (3 O) 1.87 1.89 58.6 59.5 59.1 60.3 0.07", "34 (4 O) 1.87 2.08 -27.6 -27.7 -29.1 -28.0 0.50", "35 (4 O) 1.96 2.06 19.9 20.4 20.2 21.3 0.29", "36 (4 O) 1.94 2.04 23.9 24.2 24.2 24.8 0.67", "37 (4 O) 1.96 2.12 38.3 39.1 38.6 40.2 0.24", "38 (4 O) 1.92 2.13 20.8 21.2 21.0 20.6 0.47", "39 (4 O) 1.91 2.09 27.0 27.6 27.4 27.6 0.19", "40 (4 O) 1.97 2.09 -17.4 -17.7 -18.1 -18.8 0.92", "41 (4 O) 1.90 2.03 -21.9 -22.1 -22.9 -21.9 0.91", "42 (4 O) 1.95 1.98 14.4 14.6 14.6 14.4 0.64", "43 (4 O) 1.94 2.06 -17.1 -17.3 -17.8 -18.3 0.91", "44 (4 O) 1.89 1.99 -17.1 -17.3 -17.8 -17.7 0.94", "45 (4 O) 1.93 2.10 11.5 11.7 11.8 12.4 0.81", "46 (4 O) 1.88 2.04 24.3 24.7 24.9 24.8 0.21", "47 (4 O) 1.94 2.05 23.8 24.4 24.1 24.0 0.27", "48 (4 O) 1.91 2.08 29.9 30.6 30.7 30.6 0.51", "49 (4 O) 1.93 2.12 18.6 19.0 19.1 18.8 0.69", "50 (4 O) 1.90 2.03 17.8 18.2 18.2 17.9 0.53", "51 (4 O) 1.92 2.08 25.5 26.0 26.0 26.3 0.56", "52 (4 O) 1.93 2.15 -20.6 -20.9 -21.3 -20.8 0.51", "53 (4 O) 1.95 2.02 15.9 16.4 16.3 16.5 0.45", "54 (3 O) 1.86 2.02 40.3 40.8 -42.7 -42.7 0.99", "55 (4 O) 1.93 2.00 -16.1 -16.3 -16.8 -17.5 0.78", "56 (4 O) 1.92 2.06 -13.4 -13.6 -14.1 -13.4 0.34", "57 (4 O) 1.99 2.02 -8.0 -8.2 -8.2 -8.4 0.68", "58 (4 O) 1.94 2.07 23.5 23.9 23.8 24.7 0.22", "59 (5 O) 1.88 2.36 -39.0 -39.3 -40.8 -39.3 0.61", "60 (4 O) 1.86 2.21 49.0 49.9 49.7 51.5 0.64", "61 (4 O) 1.93 2.09 27.0 27.4 27.5 27.7 0.67", "62 (4 O) 1.92 2.03 16.0 16.3 16.3 15.9 0.80", "63 (4 O) 1.94 2.07 13.4 13.6 13.8 13.0 0.84", "64 (4 O) 2.01 2.07 -15.9 -16.2 -16.7 -17.6 0.80", "65 (4 O) 1.94 2.08 22.3 22.7 22.5 22.6 0.33", "66 (4 O) 1.92 2.01 -11.8 -12.0 -12.3 -11.4 0.92", "67 (4 O) 1.90 2.34 22.7 23.2 23.2 24.0 0.48", "68 (4 O) 1.91 2.18 24.5 24.9 -25.5 25.7 0.98", "69 (4 O) 1.93 1.99 14.1 14.4 14.4 14.4 0.63", "70 (4 O) 1.96 2.06 12.5 12.7 12.9 13.1 0.77", "71 (4 O) 1.91 2.12 23.2 23.7 23.5 24.6 0.77"], "mean_size_of_C_Q_MHz": {"all": {"r²SCAN": 22.8, "LAK": 23.2, "HSE06": 23.3, "semicore r²SCAN": 23.6}, "the 4 with 3 O": {"r²SCAN": 53.3, "LAK": 54.1, "HSE06": 54.3, "semicore r²SCAN": 55.3}, "the 53 with 4 O": {"r²SCAN": 20.4, "LAK": 20.8, "HSE06": 20.9, "semicore r²SCAN": 21.1}, "the 3 with 5 O": {"r²SCAN": 23.9, "LAK": 24.2, "HSE06": 24.7, "semicore r²SCAN": 24.2}}}, "¹⁷O": {"columns": "the atom (and its neighbours), its shortest and longest bonds in Å, C_Q in MHz in r²SCAN, LAK, HSE06 and semicore r²SCAN, and η in r²SCAN", "rows": ["72 (Zn4) 1.86 2.08 2.78 2.61 2.86 2.78 0.89", "73 (GaZn2) 1.83 1.96 4.79 4.45 4.95 4.79 0.53", "74 (GaZn2) 1.85 1.93 4.31 4.00 4.47 4.31 0.43", "75 (GaZn3) 1.89 2.09 -0.89 -0.83 -0.95 -0.91 0.69", "76 (Zn4) 1.96 2.12 3.49 3.13 3.65 3.49 0.27", "77 (Zn4) 1.96 2.13 2.20 2.01 2.30 2.21 0.83", "78 (Ga2Zn) 1.83 1.96 4.92 4.50 5.15 4.94 0.66", "79 (Zn4) 1.92 2.12 1.54 1.50 1.55 1.54 0.20", "80 (Zn4) 1.94 1.98 -1.85 -1.79 -1.90 -1.84 0.39", "81 (Ga2Zn) 1.83 2.02 -4.66 -4.48 -4.84 -4.68 0.95", "82 (Zn4) 1.95 2.08 -1.54 -1.42 -1.63 -1.54 0.70", "83 (Zn4) 1.98 2.04 -1.52 -1.46 -1.54 -1.52 0.68", "84 (Zn4) 1.95 2.08 2.22 2.06 2.32 2.21 0.86", "85 (GaZn3) 1.87 2.09 2.22 2.13 2.29 2.22 0.65", "86 (Zn4) 1.91 2.04 -2.80 -2.69 -2.89 -2.78 0.67", "87 (Zn4) 1.91 2.12 -1.56 -1.56 1.59 -1.57 0.99", "88 (Zn4) 1.93 2.03 1.85 1.80 1.87 1.83 0.92", "89 (Ga2Zn2) 1.88 2.18 -2.50 2.39 -2.62 -2.50 0.99", "90 (GaZn2) 1.79 2.00 5.17 4.82 5.36 5.17 0.51", "91 (GaZn3) 1.84 2.07 2.99 2.78 3.14 2.99 0.71", "92 (Ga2Zn) 1.88 1.92 4.74 4.58 4.86 4.74 0.70", "93 (Zn4) 1.90 1.98 -1.72 -1.71 -1.72 -1.71 0.39", "94 (Zn4) 1.86 2.06 2.12 1.99 2.20 2.12 0.61", "95 (GaZn2) 1.84 1.96 5.59 5.29 5.72 5.59 0.48", "96 (Ga2Zn) 1.86 2.06 4.44 4.11 4.65 4.45 0.75", "97 (Zn4) 1.94 2.03 -2.57 -2.55 -2.58 -2.54 0.88", "98 (GaZn2) 1.84 1.95 5.27 4.95 5.45 5.27 0.30", "99 (Zn4) 1.87 2.08 -2.28 -2.07 -2.36 -2.27 0.90", "100 (Ga2Zn) 1.84 1.88 4.83 4.49 4.97 4.85 0.43", "101 (Zn4) 1.93 1.98 1.59 1.57 1.59 1.58 0.56", "102 (GaZn3) 1.91 2.04 1.45 1.37 1.52 1.45 0.84", "103 (Zn4) 1.90 2.10 2.63 2.49 2.70 2.63 0.31", "104 (GaZn3) 1.83 2.34 3.43 3.29 3.50 3.43 0.84", "105 (Zn4) 1.94 2.07 -1.60 -1.50 -1.67 -1.59 0.31", "106 (GaZn3) 1.89 2.46 4.00 3.67 4.17 4.00 0.43", "107 (Zn3) 1.91 1.96 3.76 3.63 3.83 3.75 0.62", "108 (Zn4) 1.88 2.08 3.99 3.84 4.08 3.98 0.32", "109 (GaZn2) 1.82 1.97 5.66 5.18 5.88 5.66 0.11", "110 (GaZn2) 1.84 1.96 2.65 2.46 2.75 2.66 0.24", "111 (GaZn3) 1.87 2.12 -3.02 -2.85 -3.18 -3.04 0.21", "112 (Zn4) 1.96 2.00 -1.57 -1.48 -1.64 -1.57 0.97", "113 (GaZn3) 1.90 2.36 -2.73 -2.48 -2.90 -2.74 0.86", "114 (GaZn3) 1.85 2.23 3.90 3.73 4.01 3.90 0.23", "115 (GaZn2) 1.79 1.90 5.15 4.85 5.26 5.15 0.57", "116 (Ga2Zn) 1.84 2.08 -3.52 -3.31 -3.69 -3.54 0.59", "117 (Zn4) 1.91 2.07 -2.13 -1.94 -2.25 -2.13 0.76", "118 (Ga2Zn) 1.82 2.05 5.30 4.95 5.48 5.31 0.57", "119 (Ga2Zn) 1.83 2.01 5.03 4.63 5.26 5.04 0.72", "120 (Zn4) 1.96 2.00 -1.71 -1.56 -1.81 -1.69 0.38", "121 (Zn4) 1.96 2.07 1.77 1.68 1.84 1.76 0.45", "122 (Ga2Zn2) 1.85 2.35 -4.05 -3.88 -4.20 -4.06 0.98", "123 (GaZn3) 1.87 2.09 2.73 2.62 2.82 2.72 0.97", "124 (GaZn2) 1.85 2.05 4.12 3.82 4.28 4.12 0.56", "125 (Zn4) 1.94 2.06 -2.93 -2.80 -3.05 -2.92 0.95", "126 (GaZn2) 1.84 1.91 5.32 4.88 5.54 5.33 0.77", "127 (Zn4) 1.93 2.11 -2.38 -2.23 -2.45 -2.37 0.81", "128 (Zn4) 1.90 2.03 2.34 2.17 2.41 2.33 0.38", "129 (Zn4) 1.87 2.07 -2.26 -2.17 -2.32 -2.24 0.72", "130 (GaZn3) 1.84 2.15 -2.71 -2.56 -2.83 -2.73 0.64", "131 (Zn4) 1.96 2.03 3.40 3.17 3.54 3.39 0.41", "132 (Zn3) 1.84 1.92 3.21 3.02 3.32 3.20 0.19", "133 (Zn4) 1.94 2.06 3.11 2.90 3.20 3.09 0.10", "134 (Zn4) 1.95 2.05 -0.64 -0.61 -0.65 -0.63 0.54", "135 (GaZn2) 1.83 2.00 4.09 3.73 4.28 4.09 0.49", "136 (Zn4) 1.93 1.99 1.17 1.17 1.19 1.16 0.36", "137 (Zn4) 1.89 2.04 1.99 1.83 2.06 1.99 0.43", "138 (Zn4) 1.95 1.99 1.22 1.22 1.21 1.22 0.83", "139 (Zn4) 1.93 2.08 3.88 3.51 4.06 3.88 0.83", "140 (GaZn2) 1.81 1.96 4.60 4.30 4.74 4.60 0.88", "141 (GaZn2) 1.81 1.92 -4.41 -4.20 -4.55 -4.41 0.76", "142 (Zn4) 2.01 2.06 -1.93 -1.86 -1.96 -1.92 0.66", "143 (Zn4) 1.89 2.10 -2.86 -2.67 -2.96 -2.84 0.72", "144 (GaZn3) 1.86 2.09 -0.91 -0.89 -0.96 -0.93 0.80", "145 (Zn4) 1.88 2.08 2.72 2.46 2.82 2.72 0.34", "146 (Zn4) 1.89 2.18 2.40 2.25 2.51 2.40 0.89", "147 (GaZn3) 1.88 2.34 3.28 3.10 3.43 3.28 0.94", "148 (GaZn2) 1.82 1.97 4.04 3.79 4.17 4.03 0.16", "149 (GaZn2) 1.84 1.93 2.44 2.26 2.57 2.45 0.96"], "mean_size_of_C_Q_MHz": {"all": {"r²SCAN": 3.04, "LAK": 2.85, "HSE06": 3.15, "semicore r²SCAN": 3.04}, "the 25 with 3 metals": {"r²SCAN": 4.48, "LAK": 4.19, "HSE06": 4.64, "semicore r²SCAN": 4.49}, "the 53 with 4 metals": {"r²SCAN": 2.36, "LAK": 2.23, "HSE06": 2.44, "semicore r²SCAN": 2.36}}}, "run_times": ["r²SCAN ground state, with core levels and field gradients, in VASP (150 atoms): 489 s on 16 vCPUs (AMD EPYC).", "LAK ground state, with core levels and field gradients, in VASP (150 atoms): 1,594 s on 16 vCPUs (Intel Xeon).", "HSE06 ground state, with core levels and field gradients, in VASP (150 atoms): 3,207 s on 16 vCPUs (AMD EPYC).", "semicore r²SCAN ground state, with core levels and field gradients, in VASP (150 atoms): 2,976 s on 16 vCPUs (AMD EPYC)."]}